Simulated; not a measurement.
{"formula": "ZrGa2", "space_group": "Cmmm", "property": "optical response and colour of a metal", "method": {"name": "r²SCAN", "program": "dft", "known_error": "In our tests on 21 metals, its reflectance near 633 nm missed the measured one by 4 percentage points in the median, but by 19 to 28 in copper, TiN and AuAl₂, and in an earlier test by 38 in VN."}, "notes": ["The spectrum is that of independent particles, without local fields or spin–orbit coupling. The free electrons' damping isn't calculated, but taken as 0.1 eV. The transitions between bands are smeared by 0.1 eV, and their lifetimes, which would smooth peaks and dips, are left out.", "A reflectance is a flat surface's at normal incidence, and the colour is that of its mirror reflection in daylight. They and ε are means over polarisations. The film is free-standing and has that mean ε, and the sunlight is AM1.5G. The sphere is far smaller than the wavelength, and a value for a range is a mean over photon energy.", "The lowest plasmon is taken as the first energy at which ε₁ rises through zero with an ε₂ under 2, or under 5 if that zero is sharp. The strongest peak of energy loss can lie far higher. Over 8 eV ε₁ often grazes zero, so the plasmon can be many eV wide, and another zero could have counted. Its energy hasn't been tested against measurement.", "The remaining notes are on the crystal's structure and ground state.", "A real form can lie above another if it is made at high pressure or temperature. DFT can also misrank two forms, as r²SCAN puts rutile above anatase, and hcp Co above bcc."], "values": {"unscreened_plasma_energy_of_free_electrons_eV": 4.2, "least_unscreened_plasma_energy_over_polarisations_eV": 3.51, "polarisation_of_plasmon_and_onset": "along a", "lowest_plasmon_eV": 15.56, "interband_onset_eV": null, "reflectance_percent": {"450 nm": 54, "550 nm": 53, "633 nm": 55, "650 nm": 55}, "permittivity_at_633_nm": {"ε1": 3.7, "ε2": 25}, "interband_ε2": {"0.5 eV": 43, "0.75 eV": 35, "1 eV": 30, "1.25 eV": 27, "1.5 eV": 27, "2 eV": 24, "3 eV": 21, "5 eV": 11}, "colour_CIELAB": {"L*": 78, "a*": 1, "b*": -1, "C*": 2}, "sunlight_absorbed_by_an_opaque_piece_percent": 43, "daylight_through_a_10_nm_film_percent": 19, "width_of_hyperbolic_range_eV": 0.0, "absorption_of_a_small_sphere_in_water_um2_per_um3": {"400 to 700 nm": 11, "700 to 1350 nm": 4.6}, "mean_interband_ε2_from_800_to_2500_nm": 31}, "structure": {"cell": {"a": 3.986, "b": 12.917, "c": 4.127}, "sites": [["Zr", "4i", 0, 0.3508, 0], ["Ga", "2a", 0, 0, 0], ["Ga", "2c", 0.5, 0, 0.5], ["Ga", "4j", 0, 0.1788, 0.5]], "relaxed_in": "r²SCAN", "starting_structure": "a measured one from the Crystallography Open Database"}, "ground_state": {"method": "r²SCAN", "program": "dft", "energy_above_hull_meV_per_atom": 26, "magnetic_order": "none"}, "notes_on_the_results": {"notes": ["The free electrons' plasma energy is 4.20 eV (4.5 along a, 4.5 along b and 3.5 along c). The plasmon is given for light polarised along a, where the crystal conducts best. That polarisation's ε₁ first rises through zero at 1.29 eV, but with an ε₂ of 28 that is too damped to count as a plasmon. The lowest zero that is sharp, or has little loss, is the plasmon at 15.56 eV.", "For light polarised along a, the ε₂ of the transitions between bands is already over 1 at 0.3 eV, the lowest energy that is looked at, so no onset is given. A clear window, in which it stays under 1 just above the plasmon, is looked for only where the plasmon lies under 5 eV.", "At 633 nm, depending on the polarisation, it reflects 53% along a, 57% along b and 54% along c, a contrast of 5 points by the unrounded values.", "The absorption of a small sphere of it in water has no strong, clear peak between 0.5 and 5 eV, but rises to 49 μm² per μm³ by 5 eV. The sphere's plasmon needs ε₁ near −3.5 and a small ε₂.", "From 0.59 eV to 1.29 eV, ε₁ is negative for one polarisation and positive for another, and that is the widest of several such stretches. But to count as hyperbolic it has to be larger in size than ε₂ in both, and no such range is 0.05 eV wide. Within that stretch it comes nearest at 0.90 eV, where ε is −2.2 + 37i along a, −8.3 + 35i along b and 7.3 + 30i along c.", "The remaining notes are on the crystal's structure and ground state.", "The crystal lies 26 meV per atom above another structure of this formula, one from our own calculations in space group Imma."]}, "run_times": {"this_property": ["r²SCAN single point with independent-particle optics (6 atoms, 576 k-points, 42 empty bands): 11 min on 4 vCPUs (AMD EPYC)."]}}